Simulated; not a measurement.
{"formula": "La5Ti4O15", "space_group": "P2_1/c", "property": "vacancy", "of": {"defect": "La vacancy", "charge": 0}, "method": {"name": "r²SCAN+U (U = 1.4 eV on Ti) supercell, relaxed in a fixed cell", "program": "dft", "known_error": ""}, "notes": ["Only the neutral defect was calculated, though in a crystal with a gap a charged one may cost less.", "An element's sites are numbered in the order in which the structure lists them.", "The remaining notes are on the crystal's structure and ground state.", "A real form can lie above another if it is made at high pressure or temperature. DFT can also misrank two forms, as r²SCAN puts rutile above anatase, and hcp Co above bcc.", "r²SCAN+U can choose the wrong magnetic order, or give one to a crystal that really has none.", "A U can give moments to a compound with one d electron that really has none, as it does the metal SrVO₃, and VO₂, whose ions really pair."], "caution": "Some of these results are doubtful; see the notes after them.", "structure": {"cell": {"a": 9.61, "b": 5.522, "c": 22.304, "beta": 90.04}, "sites": [["La", "4e", 0.071, 0.2466, 0.2897], ["La", "4e", 0.0865, 0.2469, 0.6089], ["La", "4e", 0.2501, 0.7402, 0.4975], ["La", "4e", 0.4045, 0.2453, 0.7172], ["La", "4e", 0.4182, 0.2458, 0.3918], ["Ti", "4e", 0.0825, 0.249, 0.4485], ["Ti", "4e", 0.2504, 0.7457, 0.342], ["Ti", "4e", 0.2532, 0.7461, 0.6581], ["Ti", "4e", 0.4177, 0.2484, 0.051], ["O", "2a", 0, 0, 0], ["O", "2b", 0.5, 0, 0], ["O", "2c", 0, 0, 0.5], ["O", "2d", 0.5, 0, 0.5], ["O", "4e", 0.0774, 0.7073, 0.8025], ["O", "4e", 0.0855, 0.7188, 0.1024], ["O", "4e", 0.1429, 0.5432, 0.4032], ["O", "4e", 0.1571, 0.0066, 0.197], ["O", "4e", 0.1785, 0.0094, 0.6994], ["O", "4e", 0.1828, 0.032, 0.3958], ["O", "4e", 0.2508, 0.2492, 0.4994], ["O", "4e", 0.3005, 0.0503, 0.8063], ["O", "4e", 0.3171, 0.5173, 0.5933], ["O", "4e", 0.3522, 0.0102, 0.6069], ["O", "4e", 0.369, 0.5329, 0.805], ["O", "4e", 0.4036, 0.7052, 0.4035], ["O", "4e", 0.4259, 0.6922, 0.696]], "relaxed_in": "r²SCAN+U (U = 1.4 eV on Ti)", "starting_structure": "a measured one from the Crystallography Open Database"}, "values": {"formation_energy_with_its_atom_put_in_its_element_eV": null, "element_as": null, "change_of_net_moment_muB": null}, "ground_state": {"method": "r²SCAN+U", "program": "dft", "energy_above_hull_meV_per_atom": 43, "magnetic_order": "ferromagnetic", "kind_of_order_is_decided_in_this_method": false}, "notes_on_the_results": {"notes": ["Those differ slightly, which adds to the error of any difference between the runs, and can by itself fail a check.", "Its energy isn't settled. Of the 145 atoms over 5.1 Å away, it moves 30 by more than the 0.5 Å that is allowed. The largest such move is O's 1.05 Å, so the supercell may be too small for it, or the crystal unstable. The crystal itself has a lower form, into which the defect lets it relax. With the atom put back, the supercell of 192 atoms relaxes to 34 meV per atom under the crystal, or 6.60 eV in all. There O has moved furthest, by 0.90 Å, and to within 0.1 Å the space group is P1. It changes how the orbitals are filled over 5.1 Å away, so the supercell has left the crystal's state. In a supercell of 192 atoms that repeats every 11.0 Å, the calculation gave 3.11 eV for the vacancy on La1, against double hcp La (space group P6_3/mmc). The vacancy is set against the supercell relaxed without it, which lies 6.60 eV under the undistorted crystal. The cell's net moment changed by −3.00 μB. A lone vacancy's energy in this crystal may be very different, so nothing here counts as a value. A learned potential (PET-OMat) finds the crystal itself ready to distort, as DFT does, so DFT started from the undistorted crystal. There was no general search for other minima, and one may be lower. 24 further starting structures for DFT, on three of the sites, had a new bond between two of the vacancy's anions, or one anion moved into the empty site. One of the first kind gave the lowest form, though those anions moved apart again. Its lead over the other forms may include the crystal's own gain. Such a starting structure might lower another site too.", "The remaining notes are on the crystal's structure and ground state.", "The crystal's relaxation began in space group P-3c1 with 48 atoms in the primitive cell, and didn't keep that symmetry.", "Another structure of this formula, one built by analogy with a form of BaLa₄Ti₄O₁₅, in space group P2_1/c too but with its atoms arranged differently, lies 37 meV per atom below the crystal."]}, "run_times": {"this_property": ["Choice of a supercell: 1 s on 16 vCPUs (AMD EPYC).", "The learned potential PET-OMat, relaxations of a supercell with a vacancy (191 atoms, 5 defect positions): 7.3 min on 16 vCPUs (AMD EPYC).", "r²SCAN+U relaxation in a fixed cell, 27 runs (4 k-points, spin-polarised): from 26 min (191 atoms, 24 steps) to 88 min (191 atoms, 40 steps) on 16 vCPUs, summing to 21 h.", "r²SCAN+U relaxation in a fixed cell (191 atoms, 4 k-points, spin-polarised, 44 steps): 42 min on 32 vCPUs (Intel Xeon).", "r²SCAN+U single point, 5 runs (191 atoms, 4 k-points, spin-polarised): 8.8 to 99 min each on 32 vCPUs, summing to 2.4 h.", "r²SCAN+U single point, 17 runs (spin-polarised): from 64 s (96 atoms, 8 k-points) to 32 min (191 atoms, 16 k-points) on 16 vCPUs, summing to 6.1 h.", "r²SCAN+U single point (192 atoms, 16 k-points, spin-polarised): 90 min on 32 vCPUs (Intel Xeon).", "r²SCAN+U single point, with its SCF unconverged (191 atoms, 4 k-points, spin-polarised): 18 min on 32 vCPUs (AMD EPYC).", "r²SCAN+U relaxation in a fixed cell, unfinished (191 atoms, 4 k-points, spin-polarised): 5.0 h on 32 vCPUs (AMD EPYC).", "r²SCAN+U relaxation in a fixed cell, with its SCF unconverged, 2 runs (191 atoms, 4 k-points, spin-polarised): 30 to 47 min each on 32 vCPUs (Intel Xeon).", "r²SCAN+U relaxation in a fixed cell, out of memory (191 atoms, 4 k-points, spin-polarised): 32 s on 32 vCPUs (Intel Xeon).", "Together these used 796 vCPU-hours.", "Its runs, timed or not, include those on the perfect crystal, but not any shared ones behind its element's energy."]}}